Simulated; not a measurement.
{"formula": "Nb2Se9", "space_group": "C2/c", "property": "spin–orbit splittings at the band edges", "method": {"name": "r²SCAN with spin–orbit coupling", "program": "dft", "known_error": "In our tests on 11 semiconductors with no atom heavier than tellurium, r²SCAN's split-off energies were typically 5% under the measured ones (in Carrier and Wei, arXiv:cond-mat/0403409), while its gaps are usually too narrow, and its spin splittings have had only one test against measurement (Sakano et al., arXiv:1205.3005)."}, "notes": ["The bands, and so the gap, were made self-consistent with spin–orbit coupling, with no atom moved.", "The crystal has an inversion, which with time reversal keeps every level twofold, so no band's spins are split.", "Coordinates of k are in the reciprocal axes of the conventional cell."], "caution": "The crystal's structure or ground state is in some doubt; see the notes after the results.", "structure": {"cell": {"a": 10.929, "b": 12.786, "c": 8.191, "beta": 94.77}, "sites": [["Nb", "8f", 0.1312, 0.2316, 0.4139], ["Se", "4e", 0, 0.0813, 0.25], ["Se", "8f", 0.0591, 0.1474, 0.9588], ["Se", "8f", 0.1042, 0.3062, 0.1011], ["Se", "8f", 0.1621, 0.3488, 0.6791], ["Se", "8f", 0.2343, 0.4187, 0.4439]], "relaxed_in": "r²SCAN+rVV10", "starting_structure": "a guess, made by putting other elements into another crystal's structure, and relaxing or resizing it with learned potentials"}, "values": {"r²SCAN_gap_without_the_coupling_eV": 0.84, "r²SCAN_gap_with_the_coupling_eV": 0.84, "valence_top_at": "zone-boundary point k = (0, 1, 0)", "conduction_bottom_at": "near k = (0.11, 1, −0.39)", "valence_spin_splitting_meV": 0, "valence_spin_splitting_coefficient_α_eV_Å": 0, "conduction_spin_splitting_meV": 0, "conduction_spin_splitting_coefficient_α_eV_Å": 0}, "ground_state": {"method": "r²SCAN+rVV10", "program": "dft", "energy_above_hull_meV_per_atom": 0, "magnetic_order": "none"}, "notes_on_the_results": {"notes": ["Without the coupling, neither edge is a threefold level that lies clear of the other bands, so no split-off energy is given.", "The remaining notes are on the crystal's structure and ground state.", "At its size, the gap in r²SCAN+rVV10 is typically 20 to 40% too narrow, by our tests, and can be under half the real one."]}, "run_times": {"this_property": ["r²SCAN single point (22 atoms, 24 k-points): 18 s on 4 vCPUs (AMD EPYC).", "r²SCAN single point (22 atoms, 75 k-points): 15 s on 16 vCPUs (AMD EPYC).", "r²SCAN single point with band energies, 3 runs (22 atoms, 48 k-points): from 15 s (bands at 20 k-points) to 42 s (bands at 102 k-points) on 16 vCPUs (AMD EPYC), summing to 80 s.", "r²SCAN+SOC single point with band energies (22 atoms, 30 k-points, with a search for the band edges over many further k-points): 50 s on 16 vCPUs (AMD EPYC).", "Together these used 40 vCPU-minutes."]}}